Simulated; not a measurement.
{"formula": "ScMg2Ga", "space_group": "P4/mmm", "property": "relaxed structure and formation energy", "method": {"name": "r²SCAN", "program": "dft", "known_error": "On alloys and other crystals with few anions or none in our tests, it missed measured formation enthalpies by 0.05 eV per atom and volumes by 1.5% on average. Its competing phases and elements may have used any of our builds. Put on one zero, their energies agreed within 0.13 meV per atom in nine of ten, but about one magnetic run in fifty ended in another state."}, "notes": ["A learned potential took the relaxation's first steps, and DFT finished it. No distortion of lower symmetry was looked for, except any that an order of spins or orbitals brings, so the crystal may be unstable against one.", "The hull is built from a list of measured and predicted phases of these elements, in the same method. Most of those were relaxed by a learned potential and then loosely by DFT, which in a few left the potential's cell as it was.", "In our tests the cohesive energies of 22 transition metals missed by 0.4 eV per atom on average, and a compound carries its elements' errors in proportion.", "The states at the Fermi level are averaged over about 0.1 eV.", "The formation energy is relative to hcp Sc (ferromagnetic in r²SCAN, unlike the real metal; the moments lower that metal by about 40 meV per Sc atom), hcp Mg and α-Ga.", "Our list of phases has no other structure of this formula, so none was compared."], "values": {"formation_energy_eV_per_atom": -0.299, "energy_above_hull_meV_per_atom": 63, "cohesive_energy_eV_per_atom": 2.87, "band_gap_eV": 0.0, "states_at_fermi_level_per_eV_per_atom": 0.46, "unenhanced_sommerfeld_coefficient_mJ_per_K2_per_mol_of_atoms": 1.09, "density_g_per_cm3": 3.41, "volume_Å3_per_atom": 19.89, "magnetic_order": "none", "dimensions_of_bonding": 3, "is_polar": false, "nearest_neighbours_Å": {"Mg–Mg": 2.96, "Sc–Ga": 2.96}, "neighbours": {"Sc": "4 Ga at 2.96 Å and 8 Mg at 3.09 Å [cuboctahedron]", "Mg": "4 Mg at 2.96 Å, 4 Sc at 3.09 Å and 4 Ga at 3.09 Å [cuboctahedron]", "Ga": "4 Sc at 2.96 Å and 8 Mg at 3.09 Å [cuboctahedron]"}, "lowest_mixture_of_other_formulas": [{"formula": "ScMgGa", "space_group": "P6_3/mmc", "share_of_atoms": 0.75, "formation_energy_eV_per_atom": -0.482, "structure_is_from": "OQMD"}, {"formula": "Mg", "share_of_atoms": 0.25}], "energy_above_that_mixture_meV_per_atom": 63}, "structure": {"cell": {"a": 4.19, "c": 4.531}, "sites": [["Sc", "1a", 0, 0, 0], ["Mg", "2e", 0, 0.5, 0.5], ["Ga", "1c", 0.5, 0.5, 0]], "relaxed_in": "r²SCAN", "before_relaxation": {"source": "a calculated one from the Alexandria database", "space_group": "P4/mmm", "cell": {"a": 4.201, "c": 4.564}, "sites": [["Sc", "1a", 0, 0, 0], ["Mg", "2e", 0, 0.5, 0.5], ["Ga", "1c", 0.5, 0.5, 0]]}}, "notes_on_the_results": {"notes": ["No lower state came from starting with parallel or opposed spins."]}, "run_times": {"relaxation_and_ground_state": ["The learned potential PET-MAD, first guess at the structure, which DFT may not use (4 atoms): 11 s on 4 vCPUs (Intel Xeon).", "r²SCAN single point, 10 runs: from 5 s (4 atoms, 108 k-points, spin-polarised) to 9 s (8 atoms, 216 k-points, spin-polarised, light settings) on 4 vCPUs (AMD EPYC), summing to 66 s.", "r²SCAN relaxation (4 atoms, 490 k-points, 4 steps): 10 s on 4 vCPUs (AMD EPYC).", "r²SCAN relaxation (4 atoms, 2,560 k-points, 5 steps): 12 s on 16 vCPUs (AMD EPYC).", "r²SCAN single point with band energies (4 atoms, 588 k-points, bands at 249 k-points): 10 s on 4 vCPUs (AMD EPYC).", "Together these used 9.7 vCPU-minutes."]}}